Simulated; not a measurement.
{"formula": "BaMnSbF", "space_group": "P4/nmm", "property": "magnetocrystalline anisotropy and orbital moments", "method": {"name": "r²SCAN with spin–orbit coupling, in the projected form, by second variation", "program": "dft", "known_error": "On insulators with first-row d³ or high-spin d⁵ ions in our tests, it missed the measured anisotropy by up to 0.35 meV per magnetic atom. On eight of those in the DFT code, second variation missed by up to 0.13 meV, which was half of that crystal's measured value, and gave the wrong sign for one with a tiny anisotropy. r²SCAN has no unique form for spins that can tilt. On 60 random magnets with small cells, in the DFT code but with older PAW data and coarser k-meshes, the spin–orbit part in its multicollinear form, which we trust less, differed from the projected form's by a median of 21%, and had the other sign for 6. In the projected form, second variation came within 10% of self-consistent runs for 56 of the 58 of those that had both."}, "notes": ["These values belong to the calculated collinear order, which may well not be the real one, and another order would have others.", "In the calculated order, spins are opposed in all of the Mn–Mn pairs at 3.15 Å and in none at 4.46 Å. The real crystal's pattern can be another.", "None of the insulators with first-row d³ or high-spin d⁵ ions that we set against measurement had a measured anisotropy over 0.3 meV per magnetic atom. Where the calculated one was larger, PBE and r²SCAN have differed by as much as a factor of two or three.", "The anisotropy is for 0 K, and includes the dipolar energy. We haven't tested the orbital moments against measurements.", "The remaining notes are on the crystal's structure and ground state.", "Without a U, the gap in r²SCAN+rVV10 of a compound with moments on an open d shell can be several times too narrow.", "With spin–orbit coupling a gap in r²SCAN+rVV10 is usually too narrow, so it needn't be nearer the real one than the gap without.", "r²SCAN+rVV10 can choose the wrong magnetic order, or give one to a crystal that really has none."], "structure": {"origin_choice": 2, "cell": {"a": 4.46, "c": 9.724}, "sites": [["Ba", "2c", 0.25, 0.25, 0.3535], ["Mn", "2a", 0.75, 0.25, 0], ["Sb", "2c", 0.25, 0.25, 0.8338], ["F", "2b", 0.75, 0.25, 0.5]], "relaxed_in": "r²SCAN+rVV10", "starting_structure": "a calculated one from the Materials Project"}, "values": {"anisotropy_constant_MJ_per_m3": 0.62, "anisotropy_energy_meV_per_magnetic_atom": 0.37, "easy_axis": "c", "direction_is_clear_of_the_known_error": true, "orbital_moments_μB": {"spins along c": {"Mn": 0.033}, "spins along a": {"Mn": 0.025}}}, "ground_state": {"method": "r²SCAN+rVV10", "program": "dft", "energy_above_hull_meV_per_atom": 0, "magnetic_order": "antiferromagnetic"}, "notes_on_the_results": {"notes": ["Spin–orbit coupling is added to the collinear state by second variation. In r²SCAN the spin moments within atomic spheres are Mn ±4.17 μB. Without spin–orbit coupling, and on a rough k-mesh, the gap is about 1.1 eV.", "The easy axis is c. Spins at right angles to it, along a, cost 0.373 meV per magnetic atom more, so K = 0.62 MJ/m³.", "In meV per magnetic atom, the energy along a less that along c is made of +0.311 from spin–orbit coupling in second variation and +0.062 from the dipolar fields between the atoms (without a sample's shape). Half the change in each element's spin–orbit energy is Ba +0.002, Mn +0.103, Sb +0.197, F +0.000. That splits what two elements cause together equally between them, and would add up to the first part if second order were exact.", "Orbital moments are means over a site's atoms, projected on orthogonalised (Löwdin) atomic orbitals, in second variation, and positive where parallel to the atom's spin.", "The dipolar part is summed over the spin density of the run without spin–orbit coupling. It leaves out each atom's field on itself, taking an atom to be all the points that lie nearest to it.", "In its projected form, r²SCAN sees the spin density only along the direction that is being tested, so a tilt of the spins away from that direction has no exchange field.", "The finest k-mesh has 2,025 points, with a smearing of 0.05 eV. The directions are compared by their free energies at that smearing. The PAW data and the cutoff, of 627 eV, are the defaults of the DFT code."]}, "run_times": {"this_property": ["r²SCAN single point (8 atoms, 75 k-points, spin-polarised): 17 s on 4 vCPUs (Intel Xeon).", "NumPy and SciPy, dipolar sum over the spin density: 6 s on 4 vCPUs (Intel Xeon).", "r²SCAN single point with force-theorem magnetic anisotropy, continued from the converged state, 2 runs (8 atoms, 75 k-points, spin-polarised): 2.4 min (600-point k-mesh for the non-self-consistent bands) and 3.9 min (2,025-point k-mesh for the non-self-consistent bands) on 4 vCPUs (Intel Xeon).", "Together these used 26 vCPU-minutes."]}}